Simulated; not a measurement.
{"formula": "KYGeS3", "space_group": "P2_1/m", "property": "orbital make-up of the electronic states", "method": {"name": "r²SCAN+rVV10, with Löwdin's projections of the states", "program": "our DFT code", "known_error": "In our tests on 61 crystals, our DFT code and VASP agreed within 0.05 eV on a centre and 1 point on a share nine times in ten, but another choice of orbitals often changes a share by 10 to 60% of itself, and typically moves a centre by 0.1 eV, or by 0.3 for an early metal's d and 0.7 for a metal's p."}, "notes": ["Our DFT code projects the states on free atoms' orbitals, made orthogonal by Löwdin's method, and our own script averages over energy, so counts and shares are approximate.", "A shell's centre is the mean energy of the middle 80% of its filled states, over all its element's atoms, and its marks are the means around their 10% and 90% points. Its count includes its share of the bonds, so a formally empty shell has one too.", "Energies are from the valence-band top, and states are counted down to −17 eV. A shell may have gaps between its marks, so its centre is a mean and needn't be a level. Weight in a distant band can pull a mark far out, and the centre too.", "The shares of the highest filled and the lowest empty state are means over any states that are degenerate with them. Those within 0.3 eV can differ, since a flatter band nearby can outweigh that state.", "The rest of the states lies in shells that aren't named, such as most elements' outer s, or in no orbital, as between the atoms. Most metals' empty p shells aren't projected on, so their neighbours' counts and shares take in part of that weight.", "The d shell of Y is wide enough to take in part of the neighbours' states, so its weight in the filled states can be too high.", "The remaining notes are on the crystal's structure and ground state.", "The gap in r²SCAN+rVV10 is typically 20 to 30% too narrow, by our tests."], "values": {"filled_shells": {"K 3p": {"electrons_per_atom": 6.0, "centre_eV": -13.8, "lower_mark_eV": -14.0, "upper_mark_eV": -13.5}, "Y 4d": {"electrons_per_atom": 1.8, "centre_eV": null, "lower_mark_eV": null, "upper_mark_eV": -1.8}, "Ge 4s": {"electrons_per_atom": 1.6, "centre_eV": -7.25, "lower_mark_eV": -13.0, "upper_mark_eV": -0.8}, "Ge 4p": {"electrons_per_atom": 2.1, "centre_eV": null, "lower_mark_eV": null, "upper_mark_eV": -1.2}, "S 3p": {"electrons_per_atom": 4.8, "centre_eV": -2.53, "lower_mark_eV": -4.4, "upper_mark_eV": -1.2}}, "shares_within_0.3_eV_of_the_valence_band_top_percent": {"S 3p": 53, "Ge 4s": 26, "Ge 4p": 11, "Y 4d": 5, "the rest": 5}, "shares_within_0.3_eV_of_the_conduction_band_bottom_percent": {"Ge 4p": 50, "S 3p": 17, "Ge 4s": 14, "Y 4d": 3, "the rest": 16}, "shares_of_the_highest_filled_state_percent": {"S 3p": 56, "Ge 4s": 26, "Ge 4p": 9, "Y 4d": 5, "the rest": 4}, "shares_of_the_lowest_empty_state_percent": {"Ge 4p": 51, "S 3p": 14, "Ge 4s": 12, "Y 4d": 2, "the rest": 21}}, "structure": {"cell": {"a": 8.109, "b": 3.867, "c": 10.561, "beta": 107.65}, "sites": [["K", "2e", 0.2385, 0.25, 0.2801], ["Y", "2e", 0.6418, 0.25, 0.154], ["Ge", "2e", 0.1331, 0.25, 0.5598], ["S", "2e", 0.1037, 0.25, 0.771], ["S", "2e", 0.6024, 0.25, 0.8913], ["S", "2e", 0.6655, 0.25, 0.4205]], "relaxed_in": "r²SCAN+rVV10", "starting_structure": "a calculated one from the Open Quantum Materials Database"}, "ground_state": {"method": "r²SCAN+rVV10", "program": "our DFT code", "energy_above_hull_meV_per_atom": 62, "magnetic_order": "none"}, "notes_on_the_results": {"notes": ["Part of Y 4d lies far down, among the s bands, which pull its lower mark down to −12.2 eV, and can pull its centre too, which comes out at −3.84 eV, so neither is given as a value.", "Part of Ge 4p lies far down, among the s bands, which pull its lower mark down to −12.6 eV, and can pull its centre too, which comes out at −4.57 eV, so neither is given as a value.", "The highest energy at which K 3p holds most of the states is −13.51 eV, with no empty range between that and the next filled states."]}, "run_times": {"this_property": ["Our DFT code, r²SCAN+rVV10 single point with density of states (12 atoms, 84 k-points, 588-point k-mesh for the density of states): 57 s on 16 vCPUs (Intel Xeon)."]}}